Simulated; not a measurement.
{"formula": "LiCoO2", "space_group": "R-3m", "property": "the band gap in LAK, TASK, mTASK or HLE17, semilocal stand-ins for a hybrid", "method": {"name": "a meta-GGA made for gaps, starting from the crystal as relaxed in r²SCAN+U (U = 2.3 eV on Co)", "program": "VASP 6.6.1", "settings": {"functional": "mTASK"}, "run_in": "mTASK", "in_general": "Each meta-GGA is self-consistent on the ground state's structure and magnetic order, without spin–orbit coupling. In our tests against measured gaps, mean errors for s–p semiconductors and wide-gap insulators were: TASK +0.1 and −0.5 eV, mTASK +0.4 and +0.5, LAK −0.2 and −2.4, HLE17 −0.3 and −1.7, and r²SCAN −0.6 and −2.5. All were low for oxides with empty d shells, and TASK averaged −0.7 in oxides and fluorides. VASP gives the levels, and our own scripts find the band edges. Any check in GPAW calls Libxc through a wrapper of our own for LAK and HLE17, and makes some of its PAW files afresh."}, "values": {"band_gap_in_mTASK_in_eV": 2.36, "excess_of_the_least_direct_gap_over_the_band_gap_in_mTASK_in_eV": 0.03}, "structure": {"cell": {"a": 2.807, "c": 14.002}, "sites": [["Li", "3a", 0, 0, 0], ["Co", "3b", 0, 0, 0.5], ["O", "6c", 0, 0, 0.2398]], "relaxed_in": "r²SCAN+U (U = 2.3 eV on Co)", "starting_structure": "a measured one from the Crystallography Open Database"}, "notes_on_the_results": {"notes": ["Band gap in mTASK, by VASP, on the structure that r²SCAN+U gave: 2.36 eV, indirect, from a point near k = (0.19, 0.01, 1.22) to a point near k = (0.26, 0, 1.13). At their nearest, the two edges' k-points lie 0.16 Å⁻¹ apart. The least direct gap is 2.39 eV, at a point near k = (0.24, 0, 1.15). Here k is in the reciprocal axes of the conventional cell.", "Band gap in r²SCAN+U itself, by our DFT code in the ground state: 2.86 eV, indirect, from a point near k = (0.16, 0.01, 1.37) to a point near k = (0.27, 0, 1.14)."]}, "run_times": {"this_calculation": ["VASP, mTASK ground state and band-edge search (4 atoms, 256 k-points): 47 s on 16 vCPUs (Intel Xeon)."]}}